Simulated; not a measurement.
{"material": "amorphous Hf₈₈Ba₁₂ oxynitride with 41% N", "nominal_atomic_percent": {"Ba": 4.69, "Hf": 34.37, "N": 24.99, "O": 35.95}, "how_its_cells_were_made": "The learned potential PET-MAD-S 1.6 cooled 6 melts of about 100 atoms (starting temperature 4300 to 4500 K) at 95 to 99 K/ps, with its pressure corrected to DFT's, to 45% of their starting temperature, and then to 300 K in a few ps. VASP, in r²SCAN+rVV10 without spin, then relaxed each glass's atoms and volume at 0 K. Springs kept the hot anions from pairing. So fast a quench leaves more disorder than a real glass has, and the composition may really crystallise or unmix.", "cells": 6, "density": {"method": "The volume that VASP's r²SCAN+rVV10 gave after the learned potential's quench.", "known_error": "It was 4% from the measured density (root mean square) in 45 oxide glasses and dense films.", "g_per_cm3": 9.2}, "thermal_conductivity": {"method": "Calculated by the harmonic theory of Allen and Feldman, in r²SCAN+rVV10 without spin, by our plane-wave PAW DFT code. That relaxed each cell's atoms again at its volume, to 0.003 eV/Å, and found its force constants by perturbation theory, at 500 eV and Γ. They were interpolated to 4×4×4 wavevectors, with the long-ranged forces of the Born charges. A mode's diffusivity sums its couplings to the others by the heat flux, and we gave that sum's delta function a Gaussian's standard deviation of 1 to 1.1 meV, which is four spacings of the lower half of the modes. The modes have Bose–Einstein statistics, and the structure is frozen at every temperature. Anharmonicity, the long free paths of sound waves, any electrons' heat and a film's interfaces are left out.", "known_error": "It usually reads low, and it failed its check on films. For about 55 bulk oxide glasses at room temperature, it gave a median 0.8 of the measured value, and 0.65 to 1.1 for eight in ten. About a quarter of those were measured as diffusivities, which we multiplied by our own heat capacities. For 19 oxide and nitride films the median was 0.8 too, but that range was 0.5 to 1.6, and it predicted the changes between one laboratory's films no better than assuming none. In–Zn and In–Ga–Zn oxides read 0.45 to 0.75, and no oxide of Hf or Zr could be checked. Other temperatures are nearly unchecked, and the cold values can be much lower still, as Si₃N₄'s was at 100 K.", "numerical_tests": "In tests on three to fourteen oxide cells each, other k-points, a higher cutoff or HSE06 moved the value at 300 K by under 2%. Twice the atoms moved Al₂O₃'s by 2%, and SiO₂'s by −1 ± 8%. VASP's force constants, with our own sum, agreed within 3% in two cells.", "at_300_k_w_per_m_k": 0.705, "its_standard_error_over_the_cells": 0.01, "by_cell_at_300_k_w_per_m_k": {"1": 0.723, "2": 0.72, "3": 0.727, "4": 0.711, "5": 0.672, "6": 0.673}, "thermal_diffusivity_at_300_k_mm2_per_s": 0.308, "by_temperature_w_per_m_k": {"100 K": 0.371, "150 K": 0.492, "200 K": 0.585, "250 K": 0.654, "300 K": 0.705, "400 K": 0.768, "500 K": 0.803, "600 K": 0.824}}, "minimum_thermal_conductivity": {"method": "Cahill and Pohl's formula, for comparison, with the speeds of sound from Voigt's averages of VASP's r²SCAN+rVV10 elastic constants. For those a learned potential proposed how the ions follow a strain.", "known_error": "For about 75 oxides and nitrides, the value at 300 K was a median 1.0 times the measured one, and 0.7 to 1.6 for eight in ten. Such cells' Young's moduli average about a fifth under the measured ones, so the speeds are probably a tenth low.", "longitudinal_and_transverse_speeds_km_per_s": [4.41, 2.32], "at_300_k_w_per_m_k": 0.8, "at_high_temperature_w_per_m_k": 0.87}, "thermodynamics": {"method": "Our harmonic sums over the same r²SCAN+rVV10 modes of our DFT code, at constant volume.", "known_error": "They weren't checked against measurements. They leave out anharmonicity, expansion, the glass transition and the configurational entropy.", "heat_capacity_j_per_g_k": {"100 K": 0.115, "150 K": 0.163, "200 K": 0.2, "250 K": 0.228, "300 K": 0.249, "400 K": 0.276, "500 K": 0.291, "600 K": 0.3}, "vibrational_entropy_at_300_k_j_per_k_and_mole_of_atoms": 22.1, "zero_point_energy_mev_per_atom": 64.8}, "vibrations": {"method": "Our sums over the same harmonic r²SCAN+rVV10 modes and Allen–Feldman diffusivities of our DFT code, with the cells pooled. A participation ratio is 1 where all atoms share a mode's energy equally.", "known_error": "They weren't checked against measurements. In four cells of various glasses, VASP's wavenumbers agreed within about 5 cm⁻¹ (root mean square). So small a cell describes the lowest band poorly, and overstates a localised mode's participation ratio.", "columns": ["per cent of the modes", "their mean diffusivity in mm²/s", "per cent of the conductivity at 300 K", "their mean participation ratio at Γ", "per cent of the infrared intensity at Γ, by the Born charges of every cell"], "by_wavenumber_per_cm": {"0 to 50": [2.6, 0.655, 7.2, 0.19, 0.2], "50 to 100": [10.7, 0.406, 18.2, 0.24, 0.9], "100 to 150": [12.5, 0.348, 17.7, 0.27, 1.8], "150 to 200": [9.3, 0.289, 10.7, 0.3, 2.6], "200 to 250": [7.6, 0.198, 5.8, 0.28, 4.7], "250 to 300": [4.9, 0.185, 3.3, 0.23, 8.7], "300 to 350": [5.4, 0.261, 4.9, 0.23, 16.4], "350 to 400": [6.1, 0.296, 5.8, 0.26, 14.0], "400 to 450": [6.3, 0.311, 5.9, 0.28, 11.8], "450 to 500": [6.7, 0.304, 5.7, 0.28, 11.3], "500 to 550": [6.8, 0.284, 4.9, 0.27, 9.8], "550 to 600": [5.7, 0.271, 3.6, 0.25, 6.7], "600 to 650": [4.2, 0.257, 2.3, 0.25, 4.1], "650 to 700": [3.2, 0.297, 1.8, 0.25, 2.2], "700 to 750": [3.3, 0.232, 1.3, 0.2, 1.9], "750 to 800": [2.7, 0.152, 0.6, 0.13, 1.5], "800 to 850": [1.6, 0.065, 0.1, 0.07, 1.0], "850 to 900": [0.3, 0.043, 0.0, 0.03, 0.2], "900 to 950": [0.1, 0.016, 0.0, 0.03, 0.1]}}, "dielectric_response": {"method": "Perturbation theory in r²SCAN+rVV10 by our DFT code, on a shifted 2×2×2 mesh, with the ions' part from the harmonic modes at Γ. One soft mode can dominate that part in a cell, so these are medians over every cell.", "known_error": "These weren't themselves checked against measurements. In 356 oxide cells both constants were a median 2% above those of a method in VASP, whose static constant erred by about 25% against measured oxides. That one was 1.6 to 1.8 times too high for five of nine films with much La or Zr, and only 0.4 to 0.6 of the four highest measured constants, those of Nb₂O₅, SrTa₂O₆, LaLuO₃ and a bismuth borate.", "electronic_dielectric_constant": 5.41, "static_dielectric_constant": 24.0, "mean_born_charges_e": {"Ba": 2.93, "Hf": 4.67, "N": -3.19, "O": -2.64}}, "run_times": ["r²SCAN+rVV10 relaxation, perturbation theory with a field and Allen–Feldman sums in our DFT code, 6 runs (97 to 103 atoms): 860 to 1,956 s each on 16 vCPUs (AMD EPYC, Intel Xeon)."]}